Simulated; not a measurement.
{"property": "energy of a planar fault", "host": "InSb", "host_structure": "zinc-blende", "fault": "extrinsic stacking fault on (1 1 1)", "series": ["The extrinsic stacking fault on (1 1 1) in zinc-blende crystals", "Planar faults in zinc-blende InSb"], "definition": "The energy is the excess over the perfect crystal, for each unit of the fault's area.", "method": "r²SCAN, with plane waves and PAW, in a periodic cell of 26 atoms with no vacuum, and one fault in its 49 Å. The stacking defines the structure, so none was searched for. The atoms and the cell relaxed along the normal, keeping the threefold symmetry. The plane waves faded out smoothly about a cutoff of 360 eV, with Gaussian smearing of 0.01 eV, and energies are taken to zero width. It was relaxed on 6×6×1 k-points, and its energy is on 10×10×1. The DFT code's search for lower electronic states ran on each final structure, and included magnetic ones. HSE06, PBEsol and LDA repeated it as single points on r²SCAN's structures, at 300, 300 and 300 eV. The structures were scaled by 0.995 for PBEsol and 0.984 for LDA, which brings the pure host to that functional's own volume. HSE06 took the coarser mesh, and its energies add r²SCAN's change from that to the finer one. TASK gave band edges alone. There is no spin–orbit coupling, and no vibration or temperature. Neighbours are listed out to 3.46 Å, or to 1.22 times the nearest one's distance if that is more.", "known_errors": "Against measured intrinsic, I2 and single Shockley faults in 20 semiconductors, the median error was 10% (6 mJ/m²) in r²SCAN, 11% in HSE06, 18% in PBEsol and 29% in LDA. r²SCAN missed by a factor of 1.7 to 4.6 in ZnO, where it was low, and in GaN, InN, BeO, ZnS and ZnSe, where it was high. Other stackings' energies weren't checked. Cells half as long again moved 14 faults' energies by 1.2 mJ/m² (0.5%) on average, and at most by 9 (2.5%).", "doubts": ["Some of these results are doubtful; see the notes after them."], "fault_energy_mJ_per_m2": {"r2SCAN": 33.8, "HSE06": 31.6, "PBEsol": 34.8, "LDA": 37.4}, "agreement": "The methods agree on the sign. They span 5.8, or 17% of their mean size.", "band_edges": {"about": "These are one-electron levels of the repeated cell, with no exciton. Each shift is from the perfect crystal's edge, aligned by the atoms' potentials midway between faults, and a narrowing over the gap means that the bands overlap. r²SCAN looked for the edges at the crystal's valleys and along lines of the plane's zone, and the other functionals took its best k-points, which are in the cell's first two reciprocal vectors. A share is a level's within 6 Å of a fault's middle, where 23% of the atoms lie. A level that the fault binds weakly or repels depends on the faults' spacing, and on the field that their steps of potential leave between them. A shift away from the gap comes from the repetition, and a lone fault has none. Against 12 measured falls of an exciton's energy at stacking faults, HSE06's narrowing had a median error of 23% (0.03 eV). It was within 15% for six of seven faults in 4H-SiC and 78% too large for the (4,1) fault, and 31 to 52% too small in GaN, ZnO and GaAs. Other boundaries' levels weren't checked. Cells half as long again moved five narrowings by 0.02 eV (14%) on average, and more than doubled 3C-SiC's, which is polar.", "HSE06": {"perfect_gap_eV": 0.251, "narrowing_eV": -0.008, "last_filled_level": {"shift_eV": 0.003, "share_near_a_fault": 0.35, "k_in_the_plane": [0.0, 0.0]}, "first_empty_level": {"shift_eV": 0.011, "share_near_a_fault": 0.22, "k_in_the_plane": [0.0, 0.0]}}, "TASK": {"perfect_gap_eV": 0.391, "narrowing_eV": -0.002, "last_filled_level": {"shift_eV": 0.009, "share_near_a_fault": 0.33, "k_in_the_plane": [0.0, 0.0]}, "first_empty_level": {"shift_eV": 0.011, "share_near_a_fault": 0.22, "k_in_the_plane": [0.0, 0.0]}}, "agreement_on_the_narrowing": "Every method is within 0.01 of zero."}, "rise_in_an_electron's_potential_energy_across_the_fault_towards_the_cation_face_eV": {"r2SCAN": 0.0, "HSE06": 0.002, "PBEsol": -0.003, "LDA": -0.006}, "at_the_fault_r2SCAN": {"energy_for_each_cell_of_the_plane_meV": 39.3, "area_of_that_cell_ang2": 18.61, "on_the_coarser_mesh_mJ_per_m2": 32.3, "expansion_along_the_normal_ang": 0.019, "before_relaxing_mJ_per_m2": 34.6, "layers_by_cubic_or_hexagonal_stacking": "ccccchchccccc", "nearest_inequivalent_atoms": [{"element": "In", "height_ang": -5.22, "stacking": "hexagonal", "neighbours_ang": "3 Sb at 2.840, 1 Sb at 2.851", "bader_charge_e": 0.54}, {"element": "Sb", "height_ang": -2.37, "stacking": "hexagonal", "neighbours_ang": "3 In at 2.839, 1 In at 2.851", "bader_charge_e": -0.54}, {"element": "In", "height_ang": -1.42, "stacking": "cubic", "neighbours_ang": "4 Sb at 2.838", "bader_charge_e": 0.54}, {"element": "Sb", "height_ang": 1.42, "stacking": "cubic", "neighbours_ang": "4 In at 2.839", "bader_charge_e": -0.54}, {"element": "In", "height_ang": 2.37, "stacking": "hexagonal", "neighbours_ang": "3 Sb at 2.840, 1 Sb at 2.851", "bader_charge_e": 0.54}, {"element": "Sb", "height_ang": 5.22, "stacking": "hexagonal", "neighbours_ang": "3 In at 2.839, 1 In at 2.851", "bader_charge_e": -0.54}]}, "perfect_crystal_r2SCAN": {"space_group": "F-43m (216)", "unstrained_cell_to_which_the_indices_refer": {"a_ang": 6.555, "b_ang": 6.555, "c_ang": 6.555, "alpha": 90.0, "beta": 90.0, "gamma": 90.0}, "bulk_modulus_at_fixed_shape_and_sites_GPa": 43, "unstrained_gap_eV": 0.03, "atoms": [{"element": "Sb", "neighbours_ang": "4 In at 2.839", "bader_charge_e": -0.54}, {"element": "In", "neighbours_ang": "4 Sb at 2.839", "bader_charge_e": 0.54}]}, "structure_r2SCAN": {"space_group": "P3m1 (156)", "cell_ang": [[4.635, 0.0, 0.0], [2.318, 4.014, 0.0], [0.0, 0.0, 49.22]], "atoms_ang": ["In 0.000 0.000 -0.011", "Sb 0.000 0.000 2.828", "In 4.635 2.676 3.773", "Sb 4.635 2.676 6.612", "In 2.318 1.338 7.557", "Sb 2.318 1.338 10.396", "In 0.000 0.000 11.340", "Sb 0.000 0.000 14.180", "In 4.635 2.676 15.124", "Sb 4.635 2.676 17.962", "In 2.318 1.338 18.912", "Sb 2.318 1.338 21.763", "In 4.635 2.676 22.710", "Sb 4.635 2.676 25.545", "In 0.000 0.000 26.495", "Sb 0.000 0.000 29.346", "In 4.635 2.676 30.293", "Sb 4.635 2.676 33.130", "In 2.318 1.338 34.075", "Sb 2.318 1.338 36.914", "In 0.000 0.000 37.858", "Sb 0.000 0.000 40.698", "In 4.635 2.676 41.642", "Sb 4.635 2.676 44.481", "In 2.318 1.338 45.426", "Sb 2.318 1.338 48.265"]}, "notes_on_the_results": {"doubts": ["In HSE06 the DFT code warned of gap_may_close. That is a numerical caution on a cell with little or no gap, and not a finding."]}, "run_times": ["r²SCAN relaxation of the perfect crystal, in the DFT code (2 atoms): 9 s on 8 vCPUs (AMD EPYC).", "r²SCAN relaxation of a fault, with single points of it and of the perfect crystal, in the DFT code (26 atoms): 267 s on 16 vCPUs (Intel Xeon 6975P-C).", "HSE06 single points on r²SCAN's structures, in the DFT code (26 atoms): 538 s on 16 vCPUs (Intel Xeon).", "PBEsol search for the perfect crystal's volume, in the DFT code (2 atoms): 16 s on 8 vCPUs (Intel Xeon).", "PBEsol single points on r²SCAN's structures, in the DFT code (26 atoms): 128 s on 16 vCPUs (Intel Xeon).", "LDA search for the perfect crystal's volume, in the DFT code (2 atoms): 14 s on 8 vCPUs (Intel Xeon).", "LDA single points on r²SCAN's structures, in the DFT code (26 atoms): 85 s on 16 vCPUs (AMD EPYC).", "TASK single points on r²SCAN's structures, in the DFT code (26 atoms): 461 s on 16 vCPUs (Intel Xeon)."]}